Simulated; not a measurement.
{"formula": "CaIn2Ga", "space_group": "I4/mmm", "property": "electric field gradients and quadrupole couplings", "method": {"name": "r²SCAN", "program": "dft", "known_error": "In our tests on 74 crystals, 83 quadrupole couplings of various elements lay typically 10% from the measured ones, and within 25% four times in five, though small ones can be far off."}, "notes": ["The gradients are for atoms at rest. Vzz is the tensor's principal value of largest size. A coupling is the size of eQVzz/h, for the isotope's tabulated quadrupole moment Q (Stone, IAEA, INDC(NDS)-0833, 2021). A site's number counts its element's sites in the structure's order.", "Spin–orbit coupling is left out, which can move the gradients at and beside In. In our tests it moved some heavy elements' by next to nothing, and Bi's in Bi₂Se₃ by over half.", "At Ca, In1 and In2, a coarser mesh of k-points may change the gradient by up to a quarter, or by 0.04 × 10²¹ V/m² where it is small."], "structure": {"cell": {"a": 4.75, "c": 17.118}, "sites": [["Ca", "4e", 0, 0, 0.1325], ["In", "4c", 0, 0.5, 0], ["In", "4e", 0, 0, 0.355], ["Ga", "4d", 0, 0.5, 0.25]], "relaxed_in": "r²SCAN", "starting_structure": "a calculated one from the Alexandria database"}, "values": {"sites": {"Ca": {"Vzz_1e21_V_per_m2": 0.19, "asymmetry": 0.0, "isotope": "43Ca", "quadrupole_coupling_size_MHz": 0.19, "highest_NQR_line_MHz": 0.041}, "In1": {"Vzz_1e21_V_per_m2": -8.95, "asymmetry": 0.63, "isotope": "115In", "quadrupole_coupling_size_MHz": 167, "highest_NQR_line_MHz": 26.9}, "In2": {"Vzz_1e21_V_per_m2": 4.53, "asymmetry": 0.0, "isotope": "115In", "quadrupole_coupling_size_MHz": 84.6, "highest_NQR_line_MHz": 14.1}, "Ga": {"Vzz_1e21_V_per_m2": -3.35, "asymmetry": 0.0, "Vzz_axis": "along c", "isotope": "69Ga", "quadrupole_coupling_size_MHz": 13.9, "highest_NQR_line_MHz": 6.93}}}, "ground_state": {"method": "r²SCAN", "program": "dft", "energy_above_hull_meV_per_atom": 117, "magnetic_order": "none"}, "notes_on_the_results": {"notes": ["By Löwdin's projections, Ga's p orbital along the axis of Vzz holds 0.75 electrons, and the two across it 0.65 each on average. These counts move charge from anions to cations, so they compare only between sites with like neighbours, and to about 0.03 electron. In our tests an imbalance of under 0.2 electron followed the gradient poorly."]}, "run_times": {"this_property": ["r²SCAN single point with electric field gradients (8 atoms, 2,304 k-points): 10 s on 16 vCPUs (AMD EPYC).", "r²SCAN single point with electric field gradients (8 atoms, 1,125 k-points): 29 s on 4 vCPUs (Intel Xeon).", "r²SCAN single point (8 atoms, 512 k-points): 25 s on 4 vCPUs (Intel Xeon).", "Together these used 6.3 vCPU-minutes."]}}